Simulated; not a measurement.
{"fragment": "Al(C2H5)2Br", "formula": "AlC4H10Br", "face": "Al₃Ta(110)", "about": "Part of a network of reactions for the thermal atomic layer deposition of Al3Ta on itself. The slab was cut from the crystal at rev-vdW-DF2's lattice (a = 3.846, c = 8.550 Å), and is 8.1 Å thick, with its lowest 57% of atoms held and Al outermost. In rev-vdW-DF2 it had the lowest surface energy of 23 endings of 9 low-index faces that aren't polar, each in its smallest cell, at chemical potentials midway between those of the film's equilibria with its two neighbouring solids. In rev-vdW-DF2's tests of this slab with Cl, CO and an adatom, a finer k-mesh than the energies' moved an energy of adsorption by up to 0.01 eV (0.7%), a wider cell (where the site was the same) by 0.01 eV (0.6%), and more held layers by 0.04 eV (2.3%), where the percentages are of those energies' mean size.", "method": "Plane-wave PAW DFT. rev-vdW-DF2 made the structures and vibrations, from starts that learned potentials proposed, and r²SCAN+rVV10, optB88-vdW and RPBE are single points on those structures. optB88-vdW is close kin to rev-vdW-DF2, so their agreement shows little, and RPBE has no dispersion, so it binds large fragments too weakly. A star marks what is adsorbed. Each fragment is alone in its cell on a clean face, where a film that grows is crowded and rough. Energies are electronic, with no zero-point energy unless they say so. The slab is Al66Ta18, with its lowest 48 atoms held, in a cell of 1.40 nm² by 27.5 Å, with a dipole correction. Its k-mesh is 2×2 shifted for structures and 3×3 for energies, which are extrapolated from a Gaussian smearing of 0.2 eV. Each energy had a search for lower electronic states. rev-vdW-DF2's also tested for a magnet, and the other methods have spin only where it found one. Free molecules and solids were relaxed in rev-vdW-DF2 too, in cells and meshes of their own, and each method has one cutoff for them and the slab. Atoms count as bonded within 1.22 times the sum of their covalent radii plus 0.1 Å, and hollows of different stacking aren't told apart. Wavenumbers are with the slab held still, so by the reduced mass the stretch of a bond to one of its atoms is too low, by up to about half where that atom is much the lighter.", "search": "The learned potential PET-MAD relaxed 64 starts, which were made by docking it at random sites. It then tried 32 changes to the lowest. Another learned potential relaxed 96 more starts. DFT relaxed 5 of the proposed structures.", "known_errors": ["Against 9 binding energies of H, O and small molecules on Ru, Rh and Ir, derived from measurements, the mean absolute error was 0.33 eV (29% of the mean size) in rev-vdW-DF2, 0.49 (43%) in r²SCAN+rVV10, 0.33 (29%) in optB88-vdW and 0.29 (25%) in RPBE. In rev-vdW-DF2, all of them were too strong. RPBE's error is mostly that of NH₃ and two alkanes, which it binds too weakly or not at all. In rev-vdW-DF2, 7 differences between them of over 0.2 eV (0.61 on average) were 25% off, and 100% had the right sign. So rev-vdW-DF2 missed our pass mark (0.2 eV and 25%, with differences under 50% off and 85% right in sign). Trends between faces are barely tested. No measured case had a halogen, a precursor or a large ligand, or was on Mo or a compound.", "In all 26 whole reactions that were checked against tabulated enthalpies (of metal halides, carbonyls and RuO₄), all four methods put the way from the gaseous precursor to the film too far uphill, by a mean 1.6 to 1.9 eV a molecule (47% to 57% of the mean size). Their spread doesn't show this error, and how it's shared among the steps is unknown.", "A random 75 early fragments were searched again, about three times as hard and from another seed. In rev-vdW-DF2 that found a state over 0.1 eV lower (3% of a mean formation energy) in 6 of them, by at most 0.8 eV. The larger ones among them had had about 50 to 65 starts on PET-MAD, where later ones have 112."], "first_starts_that_became_something_else_on_PET-MAD": {"Al(C2H5)Br* + C2H5*": 3}, "adsorption_energy_eV": {"reaction": "Al(C2H5)2Br(g) → Al(C2H5)2Br*", "rev-vdW-DF2": -1.75, "r²SCAN+rVV10": -1.89, "optB88-vdW": -1.73, "RPBE": -0.55, "range": "1.34 eV, 91% of their mean size (0.16 eV without RPBE)", "signs": "agree"}, "formation_energy_eV": {"reaction": "Al(solid) + HBr(g) + 4 CH4(g) → Al(C2H5)2Br* + 3.5 H2(g)", "rev-vdW-DF2": -0.02, "r²SCAN+rVV10": 0.11, "optB88-vdW": -0.23, "RPBE": 1.58, "range": "1.81 eV, 373% of their mean size (0.34 eV without RPBE)", "signs": "differ"}, "desorption": {"about": "Whole, by detailed balance with an ideal gas, assuming that every collision sticks with no barrier, on 15 sites a nm². It may react sooner. The adsorbate's atoms vibrate harmonically on a rigid slab, with imaginary modes and those under 50 cm⁻¹ raised to that, which understates the entropy of what is loosely bound.", "°C": [200, 300, 400], "rev-vdW-DF2_zero_point_change_on_adsorbing_eV": -0.0, "free_energy_of_adsorption_at_10_Pa_eV": {"rev-vdW-DF2": [-0.34, -0.06, 0.22], "r²SCAN+rVV10": [-0.49, -0.2, 0.08], "optB88-vdW": [-0.33, -0.05, 0.23]}, "log10_rate_constant_per_s": {"rev-vdW-DF2": [0.1, 3.2, 5.4], "r²SCAN+rVV10": [-1.4, 2.0, 4.3], "optB88-vdW": [0.3, 3.4, 5.5], "range": [1.7, 1.4, 1.2]}, "unbound_at_this_structure_or_too_weakly_bound_for_a_rate_in": ["RPBE"]}, "in_rev-vdW-DF2": {"bonded": "Al to 3 Al and 1 Ta; Br to 1 Al; C to 1 Al", "bonds_to_the_slab_Å": {"Al1–Al(s)": [2.72, 2.91, 3.08], "Al1–Ta(s)": [2.76], "Br2–Al(s)": [2.56], "C3–Al(s)": [2.12]}, "own_bonds_Å": {"Al1–Br2": 2.57, "Al1–C3": 2.46, "C3–C6": 1.54, "Al1–C10": 2.0, "C10–C13": 1.53}, "bader_charge_e": -0.94, "bader_charges_e": {"Al1": 1.41, "Br2": -0.81, "C3": -0.75, "C6": 0.03, "C10": -0.64, "C13": 0.02}, "work_function_eV": {"clean": 4.01, "with_it": 4.04}, "d_band_centre_of_the_bonded_atoms_when_clean_eV": 0.47, "largest_move_of_a_slab_atom_Å": 0.23, "wavenumbers_cm-1": "34 55 59 77 85 106 112 120 142 159 176 198 218 241 261 302 384 532 562 599 876 902 934 942 970 991 1167 1170 1197 1215 1352 1358 1382 1384 1428 1434 1443 1450 2887 2895 2899 2903 2918 2928 2956 2964 2974 2984", "poses_and_their_eV_above_it_on_the_structures_mesh": [["Al to 3 Al and 1 Ta; Br to 1 Al; C to 1 Al", 0.0], ["Al to 3 Al and 1 Ta; Br to 1 Al; C to 1 Al", 0.08]], "structure_Å": "Al1 0.00 0.00 1.53; Br2 -1.35 1.90 2.61; C3 -1.44 -1.82 2.33; H4 -1.22 -0.99 3.03; H5 -2.54 -1.87 2.40; C6 -0.82 -3.10 2.92; H7 0.28 -3.12 2.81; H8 -1.21 -4.00 2.40; H9 -1.05 -3.22 3.99; C10 1.33 -0.28 3.00; H11 0.75 -0.27 3.94; H12 1.75 -1.30 2.93; C13 2.47 0.74 3.07; H14 3.12 0.67 2.19; H15 2.09 1.77 3.13; H16 3.11 0.58 3.95; Ta(s) 0.06 0.21 -1.22; Al(s) 1.45 -1.95 -0.08; Al(s) -1.35 2.37 0.09; Al(s) -1.37 -1.96 0.22"}, "doubts": ["Some of these results are doubtful; see the notes after them."], "notes_on_the_results": {"doubts": ["In DFT 2 of its 5 starts didn't stay whole, and the lowest of those became Al(C2H5)Br* + C2H5*, so this minimum may be a high and short-lived one, whose energy is no guide to how strongly the face binds it."]}, "run_times": ["a search for a fragment's poses with the learned potential PET-MAD (100 atoms): 497 s on 16 vCPUs (AMD EPYC).", "relaxations with a learned potential, and not DFT (100 atoms): 28 s on one shared H100.", "rev-vdW-DF2 relaxation of a slab, 6 runs (84 to 100 atoms): 35 to 1,111 s each on 16 vCPUs (AMD EPYC, Intel Xeon).", "rev-vdW-DF2 single point on a slab, with a search for lower electronic states, 3 runs (84 to 100 atoms): 17 to 1,035 s each on 16 vCPUs (AMD EPYC, Intel Xeon).", "r²SCAN+rVV10 single point on a slab, with a search for lower electronic states, 2 runs (84 to 100 atoms): 101 to 756 s each on 16 vCPUs (AMD EPYC, Intel Xeon).", "optB88-vdW single point on a slab, with a search for lower electronic states, 2 runs (84 to 100 atoms): 38 to 230 s each on 16 vCPUs (AMD EPYC, Intel Xeon).", "RPBE single point on a slab, with a search for lower electronic states, 2 runs (84 to 100 atoms): 43 to 53 s each on 16 vCPUs (AMD EPYC).", "rev-vdW-DF2 force constants of an adsorbate by finite differences in the DFT code, 3 runs (100 atoms): 522 to 2,180 s each on 16 vCPUs (AMD EPYC, Intel Xeon)."]}